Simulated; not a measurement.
{"formula": "TlPbPO4", "space_group": "P2_1/m", "property": "relaxed structure and formation energy", "method": {"name": "r²SCAN+rVV10", "program": "dft", "known_error": "On crystals of molecules or chains in our tests, it missed measured formation enthalpies by 0.07 eV per atom and volumes by 3% on average. Its competing phases and elements may have used any of our builds. Put on one zero, their energies agreed within 0.13 meV per atom in nine of ten, but about one magnetic run in fifty ended in another state."}, "notes": ["A learned potential took the relaxation's first steps, and DFT finished it. No distortion of lower symmetry was looked for, except any that an order of spins or orbitals brings, so the crystal may be unstable against one.", "The values with spin–orbit coupling rest on a further run, with no atom moved. All the others leave it out. In our tests on four compounds of Pb, formation energies lay 0.12 eV per atom below measured enthalpies on average without the coupling, and 0.03 below with it.", "The hull is built from a list of measured and predicted phases of these elements, in the same method. Most of those were relaxed by a learned potential and then loosely by DFT, which in a few left the potential's cell as it was.", "Without spin–orbit coupling, which lowers free atoms of Tl, Pb, Bi and Po, the cohesive energy is too high.", "A label such as O1 counts that element's sites, in the structure's order.", "The formation energy is relative to hcp Tl, fcc Pb, black P (measured enthalpies usually start from red P or else from white P, which lies higher) and O₂ molecules.", "Our list of phases has no other structure of this formula, so none was compared.", "The gap in r²SCAN+rVV10 is typically 20 to 30% too narrow, by our tests.", "With spin–orbit coupling a gap in r²SCAN+rVV10 is usually too narrow, so it needn't be nearer the real one than the gap without."], "values": {"formation_energy_eV_per_atom": -1.9, "energy_above_hull_meV_per_atom": 53, "cohesive_energy_eV_per_atom": 4.81, "band_gap_eV": 3.48, "gap_is_direct": false, "least_direct_gap_eV": 3.7, "density_g_per_cm3": 6.75, "volume_Å3_per_atom": 17.8, "magnetic_order": "none", "formation_energy_with_spin_orbit_eV_per_atom": -1.827, "band_gap_with_spin_orbit_eV": 3.31, "least_direct_gap_with_spin_orbit_eV": 3.53, "dimensions_of_bonding": 1, "is_polar": false, "nearest_neighbours_Å": {"P–O": 1.53, "Pb–O": 2.35, "Tl–O": 2.74}, "neighbours": {"Tl": "6 O at 2.74 to 3.17 Å [2 more O at 3.36 Å]", "Pb": "6 O at 2.35 to 2.76 Å [2 more O at 3.11 Å]", "P": "4 O (1 at 1.53, 1 at 1.54 and 2 at 1.56 Å)", "O1": "1 P at 1.54 Å, 1 Pb at 2.57 Å and 1 Tl at 2.74 Å", "O2": "1 P at 1.53 Å, 1 Pb at 2.69 Å and 3 Tl (2 at 2.84 and 1 at 3.17 Å)", "O3": "1 P at 1.56 Å, 2 Pb at 2.35 and 2.76 Å and 1 Tl at 2.82 Å"}, "shortest_distances_of_other_pairs_Å": {"Tl–P": 3.38, "Tl–Pb": 3.77, "Tl–Tl": 3.81}, "lowest_mixture_of_other_formulas": [{"formula": "Pb3(PO4)2", "space_group": "C2/c", "share_of_atoms": 0.619, "formation_energy_eV_per_atom": -2.11, "structure_is_from": "the Materials Project"}, {"formula": "Tl3PO4", "space_group": "P6_3", "share_of_atoms": 0.381, "formation_energy_eV_per_atom": -1.697, "structure_is_from": "the Materials Project"}], "energy_above_that_mixture_meV_per_atom": 53}, "structure": {"cell": {"a": 6.518, "b": 5.518, "c": 7.767, "beta": 116.85}, "sites": [["Tl", "2e", 0.1278, 0.25, 0.4088], ["Pb", "2e", 0.6574, 0.25, 0.897], ["P", "2e", 0.1186, 0.25, 0.8549], ["O", "2e", 0.0986, 0.25, 0.0453], ["O", "2e", 0.8813, 0.25, 0.6793], ["O", "4f", 0.256, 0.0226, 0.8464]], "relaxed_in": "r²SCAN+rVV10", "before_relaxation": {"source": "a calculated one from the Alexandria database", "space_group": "P2_1/m", "cell": {"a": 6.6, "b": 5.705, "c": 7.992, "beta": 113.17}, "sites": [["Tl", "2e", 0.1064, 0.25, 0.3937], ["Pb", "2e", 0.6746, 0.25, 0.9141], ["P", "2e", 0.1265, 0.25, 0.8558], ["O", "2e", 0.0948, 0.25, 0.039], ["O", "2e", 0.9, 0.25, 0.692], ["O", "4f", 0.2627, 0.028, 0.8452]]}}, "notes_on_the_results": {"notes": ["Through its 6 O, Tl shares a face with 1 Pb, edges with 2 Tl and 2 P, and corners with 2 Tl (Tl–O–Tl 153°), 5 Pb and 2 P. Through its 6 O, Pb shares a face with 1 Tl, edges with 2 Pb and 2 P, and corners with 5 Tl and 2 P. Through its 4 O, P shares edges with 2 Tl and 2 Pb, and corners with 2 Tl and 2 Pb.", "The strongest bonds, judged by their lengths, form chains, and the shortest contact between those is Pb–O at 2.76 Å.", "No moments survive from a start with parallel spins.", "The band gap is indirect, from a point near k = (0, 0.44, 0.5) to a point near k = (0.5, 0.44, −0.5). The least direct gap lies at the zone-boundary point k = (0.5, 0.5, −0.5). Here k is in the reciprocal axes of the conventional cell."]}, "run_times": {"relaxation_and_ground_state": ["The learned potential PET-MAD, first guess at the structure, which DFT may not use (14 atoms): 14 s on 4 vCPUs (AMD EPYC).", "r²SCAN+rVV10 single point, 2 runs (14 atoms): 9 s (24 k-points) and 16 s (36 k-points, spin-polarised) on 4 vCPUs (Intel Xeon).", "r²SCAN+rVV10 relaxation, 2 runs (14 atoms): 10 s (150 k-points, 2 steps) and 11 s (36 k-points, 9 steps) on 16 vCPUs (Intel Xeon).", "r²SCAN+rVV10 single point with band energies, 3 runs (14 atoms, 36 k-points): from 8 s (bands at 31 k-points) to 21 s (bands at 107 k-points) on 16 vCPUs (Intel Xeon), summing to 37 s.", "r²SCAN+rVV10+SOC single point with band energies, 2 runs (14 atoms, 24 k-points): 10 s (bands at 15 k-points) and 21 s (with a search for the band edges over many further k-points) on 16 vCPUs (Intel Xeon).", "Together these used 26 vCPU-minutes."]}}